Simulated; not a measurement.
{"formula": "Ba2MnInS5", "space_group": "Cmc2_1", "property": "band gap", "method": {"name": "HSE06, without phonons or spin–orbit coupling", "program": "dft", "known_error": "In our tests on 44 magnetic insulators of 3d metals, HSE06 missed the measured gap, mostly an edge of absorption, by 0.7 eV on average, and was usually too wide."}, "notes": ["Whether the gap is direct is judged in the zone of the magnetic cell, which is twice as large as the crystal's primitive cell and folds its bands.", "HSE06 can hold up moments and open a false gap in a compound that is really a metal, as many with one d electron or a mixed valence are.", "HSE06 with spin–orbit coupling isn't set up here for magnets.", "Spin–orbit coupling, which is left out, may change this gap.", "The remaining notes are on the crystal's structure and ground state.", "r²SCAN+rVV10 can choose the wrong magnetic order, or give one to a crystal that really has none."], "structure": {"cell": {"a": 4.128, "b": 17.627, "c": 12.388}, "sites": [["Ba", "4a", 0, 0.1237, 0], ["Ba", "4a", 0, 0.1251, 0.3666], ["Mn", "4a", 0, 0.4375, 0.2475], ["In", "4a", 0, 0.2061, 0.6683], ["S", "4a", 0, 0.039, 0.6703], ["S", "4a", 0, 0.3063, 0.036], ["S", "4a", 0, 0.3115, 0.3165], ["S", "4a", 0, 0.3466, 0.6825], ["S", "4a", 0, 0.4953, 0.4066]], "relaxed_in": "r²SCAN+rVV10", "starting_structure": "a calculated one from the Alexandria database"}, "values": {"band_gap_eV": 0.95, "gap_type": "indirect", "least_direct_gap_eV": 1.1, "band_gap_with_spin_orbit_eV": null}, "ground_state": {"method": "r²SCAN+rVV10", "program": "dft", "energy_above_hull_meV_per_atom": 83, "band_gap_eV": 0.31, "magnetic_order": "antiferromagnetic"}, "run_times": {"this_property": ["HSE06 single point with band energies, 2 runs (36 atoms, 8 k-points, bands at 6 k-points, spin-polarised): 1.8 to 1.9 min each on 32 vCPUs (AMD EPYC).", "PBEsol+U single point, 2 runs (36 atoms, 4 k-points, spin-polarised): 19 to 21 s each on 4 vCPUs (AMD EPYC).", "PBEsol+U search for the lowest filling of the orbitals (36 atoms, 4 k-points, spin-polarised, light settings): 25 s on 4 vCPUs (AMD EPYC).", "Together these used 2.0 vCPU-hours."]}}